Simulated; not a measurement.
{"material": "Pm-3m LuPd(110) on P4/nmm PaAs₂(001)", "family": "joints between two conductors", "design": {"substrate": "PaAs2", "film": "LuPd", "fit": 1}, "method": "One abrupt interface between two stoichiometric slabs in vacuum, at 0 K, with the film strained to the substrate. Indices are on the axes of each space group's standard setting. Each crystal was relaxed beforehand in r²SCAN+rVV10 in VASP. The learned potential PET-MAD ranked its faces and endings, and with D3 chose the arrangement, and but for magnetic metals and some other magnets set the film's thinning and inner displacements and each slab's far face, which DFT holds as they are. r²SCAN+rVV10 in our DFT code (PAW, 480 eV, dipole correction) relaxed up to 6 Å on each side of the interface, and the same atoms of each slab alone, for up to three pairs of endings. The values are those of the pair with the highest work of separation less the cost of its two cuts, which is the potential's less what the bare slabs gain in DFT.", "check_against_measurements": {"summary": "The works were compared with published values for 30 pairs. The 6 pairs of solid elements, whose values rest on estimated surface energies, were 0.27 J/m² off (root mean square), but the 24 of a metal on a carbide, nitride or boride, mostly measured as liquid drops and then raised by 28% (the median by which the solid metals' calculated surface energies exceed their liquids' measured surface tensions), were 1.3 J/m² too high on average, and their differences hardly beat predicting none (1.15 against 1.26 J/m²). The work functions of 41 faces, nearly all of elements, were 0.31 eV off, and 0.11 eV too low on average. Works between other compounds, and the distance, are unchecked. About a fifth of the library was added after this comparison: most of its magnets, ordered alloys and semimetals, every crystal of over 24 atoms, and those with Pr, Nd or a noble gas.", "properties": {"work of separation": {"bar": "missed, with an error in a change of 1.18 J/m², against a bar of 0.45 and 1.44 for predicting no change", "least_change_taken_as_resolved": "1.45 J/m²"}, "contact potential": {"bar": "missed, with an error in a change of 0.41 eV, against a bar of 0.30 and 0.82 for predicting no change", "least_change_taken_as_resolved": "0.45 eV"}}}, "known_limit": "Where our DFT code holds a lanthanide's 4f shell in the core, it uses pslibrary's PAW files with an added f projector. That projector was set by agreement with VASP, so a repeat in VASP isn't wholly independent.", "warnings": ["The 4f electrons of Lu are held in the core, as for a trivalent atom, by pslibrary's PAW files with an added f projector that was set by agreement with VASP.", "Nothing tests how far the two crystals would react in time, or whether this interface could be grown. Other faces, endings or oxygen contents can give very different values."], "substrate": {"formula": "PaAs2", "space_group": "P4/nmm", "lattice_lengths_A": [3.998, 3.998, 8.139], "face": "(001)", "cells_in_the_ending": 1, "outer_planes_before_relaxing": "As, Pa at 0.7 Å, As₂ at 2.9 Å", "on_the_relaxed_bare_face": "each element's outermost atom lies at a depth of 0.0 Å for As and 0.8 Å for Pa", "bare_work_function_eV": 4.64}, "film": {"formula": "LuPd", "space_group": "Pm-3m", "lattice_lengths_A": [3.395, 3.395, 3.395], "face": "(110)", "cells_in_the_ending": 1, "outer_planes_before_relaxing": "LuPd, LuPd at 2.4 Å", "on_the_relaxed_bare_face": "each element's outermost atom lies at a depth of 0.0 Å for Lu and 0.2 Å for Pd", "note": "The lattice lengths are the unstrained crystal's, and the bare levels the strained film's.", "bare_work_function_eV": 3.57}, "fit": "6 cells of LuPd(110) on 6 of PaAs₂(001), with [1-12] along [100], in 95.9 Å² and 132 atoms; the film is strained by +2.0% and −3.9% in the plane and +1.3% along its normal", "values": {"work_of_separation_J_per_m2": 1.9, "shortest_distance_across_A": 2.55, "contact_potential_eV": -1.07}, "standard_errors": {}, "definitions": {"work_of_separation_J_per_m2": "The energy to part the interface into two relaxed slabs, with the film still strained.", "shortest_distance_across_A": "The shortest distance between an atom of the substrate and one of the film.", "contact_potential_eV": "The film's work function less the substrate's, on the bare faces that join."}, "search": ["the learned potential PET-MAD, with D3's dispersion, relaxed 32 placings, and has a work of separation of 2.19 J/m² for this one", "PaAs₂ ends, before relaxing and in one cell of its face, in As, Pa at 0.7 Å, As₂ at 2.9 Å", "LuPd ends, before relaxing and in one cell of its face, in LuPd, LuPd at 2.4 Å"], "other_endings": [], "bonding": "shortest distance across 2.55 Å (Pd–As, the film's atom first); contacts within 1.17 times their covalent radii and 0.7 Å of both atoms' shortest: Pd–As 6.3 per nm² at 2.55–2.86 Å, Lu–As 11.5 per nm² at 2.69–3.24 Å, Pd–Pa 4.2 per nm² at 3.39–3.44 Å, Lu–Pa 2.1 per nm² at 3.39 Å", "structure": {"cell_A": [[7.995, 0.0, 0.0], [0.0, 11.993, 0.0], [0.0, 0.0, 40.32]], "symbols": "As Pa As As Pa As As Pa As As Pa As As Pa As As Pa As As Pa As As Pa As As Pa As As Pa As As Pa As As Pa As As Pa As As Pa As As Pa As As Pa As As Pa As As Pa As As Pa As As Pa As As Pa As As Pa As As Pa As As Pa As Lu Pd Lu Pd Lu Pd Lu Pd Lu Pd Lu Pd Lu Pd Lu Pd Lu Pd Lu Pd Lu Pd Lu Pd Lu Pd Lu Pd Lu Pd Lu Pd Lu Pd Lu Pd Lu Pd Lu Pd Lu Pd Lu Pd Lu Pd Lu Pd Lu Pd Lu Pd Lu Pd Lu Pd Lu Pd Lu Pd", "substrate_atoms": 72, "positions_from_the_learned_potential_A": [[1.99, 0.0, 7.08], [7.99, 2.0, 7.83], [0.0, 11.99, 10.07], [1.99, 1.99, 10.07], [2.0, 0.0, 12.34], [0.0, 2.0, 13.02], [2.0, 0.0, 15.27], [0.0, 2.0, 15.95], [7.88, 0.05, 18.18], [1.97, 2.05, 18.21], [1.92, 11.99, 20.27], [7.9, 1.97, 21.41], [1.99, 4.0, 7.08], [7.99, 6.0, 7.83], [0.0, 3.99, 10.07], [1.99, 5.99, 10.07], [2.0, 4.0, 12.34], [0.0, 6.0, 13.02], [2.0, 4.0, 15.27], [0.0, 6.0, 15.95], [0.01, 3.98, 18.25], [2.02, 5.99, 18.24], [2.02, 4.01, 20.46], [0.13, 6.02, 21.41], [1.99, 8.0, 7.08], [7.99, 10.0, 7.83], [0.0, 7.99, 10.07], [1.99, 9.98, 10.07], [2.0, 8.0, 12.34], [0.0, 9.99, 13.02], [2.0, 8.0, 15.27], [0.0, 9.99, 15.95], [0.14, 7.92, 18.18], [2.04, 9.93, 18.18], [2.11, 8.02, 20.47], [0.01, 9.99, 20.81], [5.99, 0.0, 7.08], [3.99, 2.0, 7.83], [4.0, 11.99, 10.07], [5.99, 1.99, 10.07], [6.0, 0.0, 12.34], [4.0, 2.0, 13.02], [6.0, 0.0, 15.27], [4.0, 2.0, 15.95], [3.98, 11.97, 18.2], [5.97, 1.96, 18.24], [5.92, 11.96, 20.48], [3.86, 1.93, 21.33], [5.99, 4.0, 7.08], [3.99, 6.0, 7.83], [4.0, 3.99, 10.07], [5.99, 5.99, 10.07], [6.0, 4.0, 12.34], [4.0, 6.0, 13.02], [6.0, 4.0, 15.27], [4.0, 6.0, 15.95], [4.01, 3.98, 18.24], [6.01, 5.91, 18.21], [6.0, 3.97, 20.45], [4.16, 6.05, 21.33], [5.99, 8.0, 7.08], [3.99, 10.0, 7.83], [4.0, 7.99, 10.07], [5.99, 9.98, 10.07], [6.0, 8.0, 12.34], [4.0, 9.99, 13.02], [6.0, 8.0, 15.27], [4.0, 9.99, 15.95], [4.04, 7.99, 18.2], [5.95, 10.02, 18.18], [6.11, 7.98, 20.27], [3.99, 10.0, 21.5], [5.34, 7.99, 33.24], [0.01, 6.99, 32.97], [6.67, 5.99, 30.72], [6.67, 8.99, 30.87], [5.33, 7.99, 28.35], [0.0, 7.0, 28.35], [6.62, 5.98, 25.94], [6.59, 8.93, 25.82], [5.12, 7.97, 23.43], [7.77, 7.13, 23.67], [5.34, 1.99, 33.24], [0.01, 0.99, 32.97], [6.67, 11.99, 30.72], [6.67, 2.99, 30.87], [5.33, 2.0, 28.35], [0.0, 1.0, 28.35], [6.71, 11.97, 26.0], [6.71, 3.0, 25.92], [5.57, 1.97, 23.51], [0.22, 0.85, 23.67], [0.01, 9.99, 33.24], [2.68, 8.99, 32.97], [1.34, 7.99, 30.72], [1.34, 10.99, 30.87], [0.0, 9.99, 28.35], [2.67, 8.99, 28.35], [1.29, 8.01, 26.0], [1.41, 11.05, 25.82], [0.01, 9.98, 23.5], [2.56, 8.99, 23.68], [0.01, 3.99, 33.24], [2.68, 2.99, 32.97], [1.34, 1.99, 30.72], [1.34, 4.99, 30.87], [0.0, 4.0, 28.35], [2.67, 3.0, 28.35], [1.38, 2.0, 25.93], [1.3, 4.98, 25.91], [0.01, 4.0, 23.45], [2.76, 3.05, 23.57], [2.68, 11.99, 33.24], [5.34, 10.99, 32.97], [4.0, 9.99, 30.72], [4.0, 0.99, 30.87], [2.67, 11.99, 28.35], [5.33, 10.99, 28.35], [4.0, 9.99, 25.99], [4.05, 1.02, 25.84], [2.89, 0.03, 23.43], [5.46, 11.0, 23.67], [2.68, 5.99, 33.24], [5.34, 4.99, 32.97], [4.0, 3.99, 30.72], [4.0, 6.99, 30.87], [2.67, 6.0, 28.35], [5.33, 5.0, 28.35], [4.0, 4.0, 25.92], [3.95, 6.96, 25.84], [2.44, 6.04, 23.5], [5.25, 4.96, 23.58]], "relaxed_positions_A": [[1.99, 0.0, 7.08], [7.99, 2.0, 7.83], [0.0, 11.99, 10.07], [1.99, 1.99, 10.07], [2.0, 0.0, 12.34], [0.0, 2.0, 13.02], [2.0, 0.0, 15.27], [0.0, 2.0, 15.95], [7.88, 0.04, 18.19], [1.99, 2.06, 18.21], [1.92, 11.99, 20.26], [7.91, 1.99, 21.38], [1.99, 4.0, 7.08], [7.99, 6.0, 7.83], [0.0, 3.99, 10.07], [1.99, 5.99, 10.07], [2.0, 4.0, 12.34], [0.0, 6.0, 13.02], [2.0, 4.0, 15.27], [0.0, 6.0, 15.95], [-0.0, 4.0, 18.24], [2.0, 6.01, 18.23], [2.02, 4.0, 20.44], [0.09, 6.0, 21.38], [1.99, 8.0, 7.08], [7.99, 10.0, 7.83], [0.0, 7.99, 10.07], [1.99, 9.98, 10.07], [2.0, 8.0, 12.34], [0.0, 9.99, 13.02], [2.0, 8.0, 15.27], [0.0, 9.99, 15.95], [0.12, 7.95, 18.19], [2.03, 9.95, 18.19], [2.07, 8.02, 20.46], [0.0, 9.99, 20.91], [5.99, 0.0, 7.08], [3.99, 2.0, 7.83], [4.0, 11.99, 10.07], [5.99, 1.99, 10.07], [6.0, 0.0, 12.34], [4.0, 2.0, 13.02], [6.0, 0.0, 15.27], [4.0, 2.0, 15.95], [4.0, 11.99, 18.2], [5.99, 1.98, 18.23], [5.93, 11.97, 20.46], [3.87, 1.92, 21.31], [5.99, 4.0, 7.08], [3.99, 6.0, 7.83], [4.0, 3.99, 10.07], [5.99, 5.99, 10.07], [6.0, 4.0, 12.34], [4.0, 6.0, 13.02], [6.0, 4.0, 15.27], [4.0, 6.0, 15.95], [4.0, 4.0, 18.22], [6.0, 5.94, 18.21], [5.98, 3.99, 20.44], [4.12, 6.07, 21.31], [5.99, 8.0, 7.08], [3.99, 10.0, 7.83], [4.0, 7.99, 10.07], [5.99, 9.98, 10.07], [6.0, 8.0, 12.34], [4.0, 9.99, 13.02], [6.0, 8.0, 15.27], [4.0, 9.99, 15.95], [4.0, 7.99, 18.2], [5.96, 10.03, 18.18], [6.08, 8.0, 20.26], [4.0, 9.99, 21.42], [5.35, 7.98, 33.28], [0.01, 6.99, 33.02], [6.67, 5.99, 30.77], [6.67, 8.98, 30.92], [5.33, 7.99, 28.39], [0.0, 6.99, 28.39], [6.62, 5.99, 25.95], [6.59, 8.91, 25.86], [5.12, 7.98, 23.51], [7.77, 7.12, 23.65], [5.35, 1.99, 33.28], [0.01, 0.99, 33.02], [6.67, 11.98, 30.77], [6.67, 2.99, 30.92], [5.33, 1.99, 28.39], [0.0, 0.99, 28.39], [6.71, 11.97, 26.01], [6.71, 3.0, 25.97], [5.53, 1.98, 23.58], [0.24, 0.87, 23.65], [0.02, 9.98, 33.28], [2.68, 8.98, 33.02], [1.34, 7.99, 30.77], [1.34, 10.98, 30.92], [0.0, 9.99, 28.39], [2.67, 8.99, 28.39], [1.29, 8.01, 26.01], [1.41, 11.07, 25.86], [0.0, 9.99, 23.6], [2.57, 9.03, 23.71], [0.02, 3.99, 33.28], [2.68, 2.99, 33.02], [1.34, 1.99, 30.77], [1.34, 4.99, 30.92], [0.0, 3.99, 28.39], [2.67, 2.99, 28.39], [1.38, 2.0, 25.95], [1.29, 4.99, 25.97], [0.0, 3.99, 23.54], [2.75, 3.01, 23.6], [2.68, 11.98, 33.28], [5.34, 10.98, 33.02], [4.01, 9.99, 30.77], [4.01, 0.99, 30.92], [2.67, 11.99, 28.39], [5.33, 10.99, 28.39], [4.0, 9.99, 26.03], [4.06, 1.05, 25.91], [2.89, 0.01, 23.51], [5.43, 10.95, 23.71], [2.68, 5.98, 33.28], [5.34, 4.99, 33.02], [4.01, 3.99, 30.77], [4.01, 6.99, 30.92], [2.67, 5.99, 28.39], [5.33, 4.99, 28.39], [4.0, 3.99, 25.93], [3.95, 6.93, 25.91], [2.47, 6.0, 23.58], [5.25, 4.98, 23.6]], "largest_force_eV_per_A": 0.074}, "run_times": ["structure search with the learned potential PET-MAD and D3 (132 atoms): 169 s on 16 vCPUs (AMD EPYC).", "r²SCAN+rVV10 relaxation of a slab in our DFT code, 3 runs (60 to 132 atoms): 207 to 3,042 s each on 16 vCPUs (AMD EPYC, Intel Xeon).", "r²SCAN+rVV10 single point of a slab in our DFT code (132 atoms): 2,020 s on 60 vCPUs (Intel Xeon).", "r²SCAN+rVV10 single point of a slab in our DFT code, 2 runs (60 to 72 atoms): 174 to 535 s each on 16 vCPUs (AMD EPYC).", "r²SCAN+rVV10 single point of a slab in our DFT code, with no result as it stopped with an error, 2 runs: 6 to 8 s each on 16 vCPUs (AMD EPYC)."]}